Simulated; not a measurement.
{"formula": "BiSb2As", "space_group": "R3m", "property": "orbital make-up of the electronic states", "method": {"name": "r²SCAN+rVV10, with Löwdin's projections of the states", "program": "our DFT code", "known_error": "In our tests on 61 crystals, our DFT code and VASP agreed within 0.05 eV on a centre and 1 point on a share nine times in ten, but another choice of orbitals often changes a share by 10 to 60% of itself, and typically moves a centre by 0.1 eV, or by 0.3 for an early metal's d and 0.7 for a metal's p."}, "notes": ["Our DFT code projects the states on free atoms' orbitals, made orthogonal by Löwdin's method, and our own script averages over energy, so counts and shares are approximate.", "A shell's centre is the mean energy of the middle 80% of its filled states, over all its element's atoms, and its marks are the means around their 10% and 90% points. Its count includes its share of the bonds, so a formally empty shell has one too.", "Energies are from the Fermi level, and states are counted down to −17 eV. A shell may have gaps between its marks, so its centre is a mean and needn't be a level. Weight in a distant band can pull a mark far out, and the centre too.", "Densities of states are of both spins, and are converged to about 5%, except beside narrow peaks and in dips. Those at the Fermi level are averaged over about 0.1 eV, so beside a steep edge they take in its tail.", "The rest of the states lies in shells that aren't named, such as most elements' outer s, or in no orbital, as between the atoms.", "These states are calculated without spin–orbit coupling, which would split Bi 6p and Sb 5p."], "structure": {"cell": {"a": 4.134, "c": 24.979}, "sites": [["Bi", "3a", 0, 0, 0], ["Sb", "3a", 0, 0, 0.2111], ["Sb", "3a", 0, 0, 0.4015], ["As", "3a", 0, 0, 0.8227]], "relaxed_in": "r²SCAN+rVV10", "starting_structure": "a calculated one from the Alexandria database"}, "values": {"filled_shells": {"Bi 6s": {"electrons_per_atom": 1.9, "centre_eV": -11.11, "lower_mark_eV": -12.8, "upper_mark_eV": -6.1}, "Bi 6p": {"electrons_per_atom": 3.1, "centre_eV": -3.04, "lower_mark_eV": -7.7, "upper_mark_eV": -1.2}, "Sb 5s": {"electrons_per_atom": 1.8, "centre_eV": -9.28, "lower_mark_eV": -12.7, "upper_mark_eV": -4.3}, "Sb 5p": {"electrons_per_atom": 3.1, "centre_eV": -3.21, "lower_mark_eV": -8.4, "upper_mark_eV": -1.1}, "As 4s": {"electrons_per_atom": 1.8, "centre_eV": -11.2, "lower_mark_eV": -13.2, "upper_mark_eV": -4.9}, "As 4p": {"electrons_per_atom": 3.3, "centre_eV": -3.89, "lower_mark_eV": -8.4, "upper_mark_eV": -1.7}}, "states_at_the_fermi_level_per_eV_per_atom": 0.17, "mean_states_per_eV_per_atom_in_ranges_from_the_fermi_level": {"−1.5 to 0 eV": 0.34, "−0.3 to 0 eV": 0.15, "0 to 0.3 eV": 0.16, "0 to 1.5 eV": 0.5}, "shares_at_the_fermi_level_percent": {"Sb 5p": 47, "Bi 6p": 17, "As 4p": 17, "Sb 5s": 6, "As 4s": 6, "Bi 6s": 3, "the rest": 4}, "states_at_the_fermi_level_per_eV_per_atom_of_its_element": {"Bi 6s": 0.017, "Bi 6p": 0.12, "Sb 5s": 0.021, "Sb 5p": 0.16, "As 4s": 0.04, "As 4p": 0.11}}, "ground_state": {"method": "r²SCAN+rVV10", "program": "our DFT code", "energy_above_hull_meV_per_atom": 76, "magnetic_order": "none"}, "notes_on_the_results": {"notes": ["Within 1.5 eV of the Fermi level the density of states, per eV and atom and averaged over about 0.1 eV, is highest (1.01) at the upper end of that range. Within 1.5 eV of the Fermi level it is lowest (0.12) at −0.35 eV."]}, "run_times": {"this_property": ["Our DFT code, r²SCAN+rVV10 single point with density of states (4 atoms, 10×10×10 k-mesh, 19×19×19 k-mesh for the density of states): 29 s on 16 vCPUs (AMD EPYC)."]}}